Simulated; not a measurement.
{"formula": "Ti10NiSb5", "space_group": "I422", "property": "relaxed structure and formation energy", "method": {"name": "r²SCAN", "program": "dft", "known_error": "On compounds other than oxides and halides in our tests, it missed measured formation enthalpies by 0.06 eV per atom and volumes by 1.6% on average. Its competing phases and elements may have used any of our builds. Put on one zero, their energies agreed within 0.13 meV per atom in nine of ten, but about one magnetic run in fifty ended in another state."}, "notes": ["A learned potential took the relaxation's first steps, and DFT finished it. No distortion of lower symmetry was looked for, except any that an order of spins or orbitals brings, so the crystal may be unstable against one.", "The values with spin–orbit coupling rest on a further run, with no atom moved. All the others leave it out.", "The hull is built from a list of measured and predicted phases of these elements, in the same method. Most of those were relaxed by a learned potential and then loosely by DFT, which in a few left the potential's cell as it was.", "In our tests the cohesive energies of 22 transition metals missed by 0.4 eV per atom on average, and a compound carries its elements' errors in proportion.", "The states at the Fermi level are averaged over about 0.1 eV.", "A label such as Ti1 counts that element's sites, in the structure's order.", "The formation energy is relative to ω-Ti (lower in r²SCAN than its usual form), ferromagnetic fcc Ni and rhombohedral Sb.", "Our list of phases has no other structure of this formula, so none was compared."], "values": {"formation_energy_eV_per_atom": -0.568, "energy_above_hull_meV_per_atom": 0, "cohesive_energy_eV_per_atom": 4.58, "band_gap_eV": 0.0, "states_at_fermi_level_per_eV_per_atom": 0.69, "unenhanced_sommerfeld_coefficient_mJ_per_K2_per_mol_of_atoms": 1.62, "density_g_per_cm3": 6.7, "volume_Å3_per_atom": 17.76, "magnetic_order": "none", "formation_energy_with_spin_orbit_eV_per_atom": -0.567, "band_gap_with_spin_orbit_eV": 0.0, "states_at_fermi_level_with_spin_orbit_per_eV_per_atom": 0.69, "dimensions_of_bonding": 3, "is_polar": false, "nearest_neighbours_Å": {"Ni–Sb": 2.6, "Ti–Ti": 2.6, "Ti–Ni": 2.73, "Ti–Sb": 2.75}, "neighbours": {"Ti1": "10 Ti (2 at 2.60, 4 at 3.29 and 4 at 3.32 Å) and 4 Sb at 2.75 Å", "Ti2": "1 Ni at 2.73 Å, 5 Sb at 2.77 to 3.05 Å and 9 Ti at 2.96 to 3.43 Å", "Ni": "2 Sb at 2.60 Å and 8 Ti at 2.73 Å", "Sb1": "2 Ni at 2.60 Å and 8 Ti at 2.77 Å", "Sb2": "10 Ti at 2.75 to 3.05 Å"}, "shortest_distances_of_other_pairs_Å": {"Sb–Sb": 3.65}, "lowest_mixture_of_other_formulas": [{"formula": "Ti2Sb", "space_group": "Cmce", "share_of_atoms": 0.797, "formation_energy_eV_per_atom": -0.551, "structure_is_from": "our own calculations"}, {"formula": "Ti5NiSb3", "space_group": "P6_3/mcm", "share_of_atoms": 0.141, "formation_energy_eV_per_atom": -0.575, "structure_is_by_analogy": true}, {"formula": "TiNi3", "space_group": "P6_3/mmc", "share_of_atoms": 0.062, "formation_energy_eV_per_atom": -0.465, "structure_is_from": "the Materials Project"}], "energy_above_that_mixture_meV_per_atom": -19}, "structure": {"cell": {"a": 10.461, "c": 5.193}, "sites": [["Ti", "4c", 0, 0.5, 0], ["Ti", "16k", 0.0755, 0.2193, 0.2415], ["Ni", "2a", 0, 0, 0], ["Sb", "2b", 0, 0, 0.5], ["Sb", "8j", 0.1635, 0.6635, 0.25]], "relaxed_in": "r²SCAN", "before_relaxation": {"source": "a calculated one, made by putting other elements into a structure from the Materials Project or the Crystallography Open Database and relaxing it with the learned potential PET-OMat", "space_group": "I422", "cell": {"a": 10.498, "c": 5.199}, "sites": [["Ti", "4c", 0, 0.5, 0], ["Ti", "16k", 0.0748, 0.2198, 0.241], ["Ni", "2a", 0, 0, 0], ["Sb", "2b", 0, 0, 0.5], ["Sb", "8j", 0.1642, 0.6642, 0.25]]}}, "notes_on_the_results": {"notes": ["The relaxed crystal is itself among the listed phases, one built by analogy with a form of Ti₁₀CrSb₅.", "No lower state came from starting with parallel spins."]}, "run_times": {"relaxation_and_ground_state": ["The learned potential PET-OMat, first guess at the structure, which DFT may not use (16 atoms): 8 s on 4 vCPUs (AMD EPYC).", "r²SCAN single point, 5 runs (16 atoms): from 22 s (160 k-points, light settings) to 64 s (160 k-points, spin-polarised, light settings) on 4 vCPUs (AMD EPYC), summing to 3.5 min.", "r²SCAN relaxation (16 atoms, 160 k-points, 5 steps): 21 s on 16 vCPUs (AMD EPYC).", "r²SCAN single point with band energies (16 atoms, 160 k-points, bands at 129 k-points): 26 s on 16 vCPUs (AMD EPYC).", "r²SCAN single point with density of states (16 atoms, 81 k-points, 648-point k-mesh for the density of states): 15 s on 16 vCPUs (AMD EPYC).", "r²SCAN+SOC single point with density of states (16 atoms, 81 k-points, 648-point k-mesh for the density of states): 61 s on 16 vCPUs (AMD EPYC).", "Together these used 47 vCPU-minutes."]}}